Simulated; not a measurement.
{"series": "Guests put into the same voids of amorphous ZrB₂, in which only the guest changes", "guest": "Li", "host": "amorphous ZrB₂", "what": "One extra Li atom, put in turn into each cell's roomiest void and the roomiest that lies 4.5 Å or more from that, and the lowest way that was found out of the place in which it comes to rest. That can be the site of a host atom, which it has pushed away. These are single hops, often uphill or with neighbours moving too, and not a path across the film.", "method": "Plane-wave PAW DFT in our DFT code, in neutral cells at the host's own lattice, with a Gaussian smearing of 0.1 eV and no vibrational terms. r²SCAN relaxed the atoms to about 0.025 eV/Å, and ran climbing-image elastic bands to 0.06, at the one k-point (¼, ¼, ¼) and without the program's default test that a top has only one unstable direction. Its energies are single points with a search for lower electronic states, on a shifted 2×2×2 mesh, with a smooth cutoff centred on 510 eV, and are extrapolated to no smearing. PBEsol and RPBE have the same structures, scaled to the host's volume in that functional, with no relaxation or search of their own, so a very low barrier can come out negative. They start from r²SCAN's state, or for a foreign guest from V to Ni afresh, with a moment on it.", "search": "The learned potential PET-MAD-S 1.6 let the guest fall, up to six times, to any lower state that it found within 2 Å or behind a barrier under 0.3 eV. It then pulled it in up to 16 directions until it rested in a well 2 Å or more away, and relaxed up to six of those paths. r²SCAN ran up to four of the lowest. From r²SCAN's start, another learned potential then made bands to up to 32 points around the guest, and r²SCAN ran up to three of the lowest. Where r²SCAN met a lower start, both searches proposed again from there, for up to six rounds in all. r²SCAN's lowest band from the last start that moves the guest 1.8 Å or more is given, with any that ends in a well preferred.", "definitions": "The solution energy is the cell's with the guest, less the host's and that of an atom of the guest's element. Where the host relaxed to a lower state once the guest was taken out, that state is the reference (host_settled_by_eV). The barrier is the path's top over its start, and the top over the element is the sum of those two. Any settling of the glass along the path counts in its top and end. An element's reference is its crystal, relaxed in each functional: body-centred cubic Li. A rate is (kT/h) exp(−barrier/kT), with that prefactor assumed, for a guest that is already at the start. It ignores the hop back, and so is no rate of diffusion. Neighbours lie within 0.45 Å of the sum of the two covalent radii. Charges and volumes are Bader's, and are null where the program warned of unstable basins at or beside the guest, and for Be, whose charges proved erratic. Moments are Hirshfeld's, and in a host that is otherwise no magnet a small one on the cell alone may be an artefact. atoms_near lists those within 3.6 Å of the guest, by their x, y and z from it in Å. band is at the one k-point, and gives each image's distance of the guest from its start in Å, and its energy in eV. Of the other bands, an unfinished one was usually stopped as too high, so its top is no saddle, and one to no well ends under 0.05 eV below its top. band's_warnings are the program's own codes. estimated_change_at_a_relaxed_volume_eV comes from the pressures and the bulk modulus, and isn't included in any value.", "lab_check": "This missed its check. It rests on three loose measurements of Cu's activation energy, with a mark of 25% on average. The last probably includes the energy of solution, and our mean top over the element is 58% under it. We found no value that we could use for amorphous Ta–N, Ta–Si–N, Ti–Si–N, W–N or a carbide. In 32 scored cases in metallic glasses the same barrier was on average 53% off, and too low in all. So these single hops' barriers and rates shouldn't be taken for those of long-range diffusion. No solution energy was checked.", "known_errors": "Sites differ, so in nitrides and carbides a case's mean solution energy has a standard error of about 0.24 eV (34% of its typical size), and its mean barrier one of 0.23 eV (18%). In other hosts those are 0.16 eV (26%) and 0.18 eV (16%). A missed path leaves a barrier too high, and a missed site leaves a solution energy too high and usually its barrier too low. A settling of the glass that no run exposed counts as binding, and leaves a solution energy too low. The later rounds of the search lowered the first round's top by over 0.1 eV in 161 of 791 voids. In 5% of hops the motion across the top is chiefly the host's, so the barrier of the guest's own step may differ. In 15 cases, a search twice as hard from another seed moved 90 solution energies by a mean of 0.24 eV (31% of their mean size): 22 down and 14 up by over 0.1 eV, and at worst by 2.0. It moved 88 barriers by a mean of 0.29 eV (22% of their mean size): 22 down and 24 up by over 0.1 eV, and at worst by 2.5. It moved those 15 cases' mean barriers by a mean of 0.16 eV (12% of their mean size). Going from the one k-point to the mesh moved 1309 barriers of voids and vacancies by a mean of 0.05 eV (5% of their mean size), and a 3×3×3 mesh then moved 16 voids' barriers by a mean of 0.02 eV (1% of their mean size). VASP's r²SCAN, on the same structures, differed from 23 barriers by a mean of 0.005 eV (0.5% of their mean size). The test of a top's order left 13 voids' barriers unchanged, 12 of them in metallic glasses. Three more, in trial cells of nitrides, gave no comparison, as the repeat found a lower start. No larger cell was tried.", "the_host": {"cells": "3 periodic cells with no surface, chosen from four or five for a low energy and no strong Bragg peak, though so small a cell can be partly ordered or demixed. Learned potentials quenched them from the melt (NEP89, under 1 GPa, at about 9 and 40 K/ps). The learned PET-MAD-S 1.6 annealed each briefly and kept whichever of 600 or more local disturbances, swaps of unlike atoms among them, lowered it, and r²SCAN relaxed it to about zero stress. Such a glass can still settle further, and a deposited film can be more porous, less pure or crystalline.", "atoms_in_a_cell": {"B": 80, "Zr": 40}, "in_r²SCAN_without_spin": {"density_g_cm3": 5.58, "one_cell's_rough_bulk_modulus_GPa": 190, "states_at_the_Fermi_level_per_eV_and_atom": 0.25, "mean_Bader_charges_e": {"B": -0.79, "Zr": 1.57}}}, "over_the_voids": {"solution_energy_eV": {"count": 6, "mean": {"PBEsol": 0.2, "RPBE": 0.33}, "r²SCAN's_range": [-0.08, 0.89], "r²SCAN's_standard_error": 0.18, "methods'_agreement_beyond_0.05_eV": {"on_each_member's_sign": {"agree": 3, "disagree": 0, "too_close_to_tell": 3}, "on_each_pair's_order": {"agree": 11, "disagree": 1, "too_close_to_tell": 3}}}, "barrier_eV": {"count": 6, "mean": {"r²SCAN": 1.78, "PBEsol": 1.88, "RPBE": 1.73}, "r²SCAN's_range": [1.12, 2.21], "r²SCAN's_standard_error": 0.17, "methods'_agreement_beyond_0.05_eV": {"on_each_member's_sign": {"agree": 6, "disagree": 0}, "on_each_pair's_order": {"agree": 14, "disagree": 0, "too_close_to_tell": 1}}}, "top_over_the_element_eV": {"count": 6, "mean": {"r²SCAN": 2.09, "PBEsol": 2.07, "RPBE": 2.05}, "r²SCAN's_range": [1.46], "r²SCAN's_standard_error": 0.2, "methods'_agreement_beyond_0.05_eV": {"on_each_member's_sign": {"agree": 6, "disagree": 0}, "on_each_pair's_order": {"agree": 14, "disagree": 0, "too_close_to_tell": 1}}}}, "voids": [{"cell": 1, "end_over_start_eV": {"PBEsol": 0.96, "RPBE": 0.96}, "log10_of_the_hop's_rate_per_s": {"100 °C": {"r²SCAN": -13.8, "PBEsol": -15.8, "RPBE": -12.8, "spread": 3.0}, "400 °C": {"r²SCAN": -1.7, "PBEsol": -2.8, "RPBE": -1.1, "spread": 1.7}}, "in_r²SCAN": {"start's_distance_from_the_void_Å": 0.5, "at_the_start": {"neighbours": {"B": {"count": 4, "shortest_Å": 2.02, "mean_Å": 2.09}, "Zr": {"count": 6, "shortest_Å": 2.46, "mean_Å": 2.78}}, "charge_e": 0.78, "volume_Å³": 2.6, "moment_μB": 0.0, "atoms_near": "B 0.94 -0.51 1.71; B 0.23 -0.40 -1.97; B 1.34 0.73 -1.49; B 0.05 -1.97 0.93; Zr -2.32 -0.83 0.15; Zr 2.07 -1.63 -0.22; Zr 1.90 1.64 0.83; Zr -0.86 2.24 -1.21; B -0.45 -1.17 2.38; Zr -1.08 1.49 2.10; B -1.43 0.02 -2.46; B 1.81 -0.64 -2.67; B -2.71 1.88 0.35; B 0.04 3.29 0.92; Zr -1.16 -2.99 -1.19; B 1.61 2.46 -1.77; B 2.60 -0.48 2.21"}, "host_atoms_displaced_over_1_Å_at_the_start": {}, "rise_in_the_cell's_pressure_on_insertion_GPa": 1.19, "estimated_change_at_a_relaxed_volume_eV": {"solution_energy": -0.04, "barrier": -0.07}, "at_the_top": {"neighbours": {"B": {"count": 4, "shortest_Å": 1.87, "mean_Å": 2.18}, "Zr": {"count": 6, "shortest_Å": 2.22, "mean_Å": 2.99}}, "charge_e": 0.81, "volume_Å³": 2.9, "moment_μB": 0.0}, "moving_most_across_the_top": "the guest", "at_the_end": {"neighbours": {"B": {"count": 6, "shortest_Å": 2.03, "mean_Å": 2.24}, "Zr": {"count": 5, "shortest_Å": 2.35, "mean_Å": 2.61}}, "charge_e": 0.79, "volume_Å³": 2.5, "moment_μB": 0.0}, "jump_Å": 3.54, "neighbours_left_behind": 7, "other_atoms_that_moved_over_1_Å": [], "band": [[0.0, 0.0], [0.4, 0.51], [1.1, 1.51], [1.8, 1.81], [2.5, 1.56], [3.2, 1.1], [3.5, 0.98]], "other_bands'_tops_eV": ["1.81", "1.81", "1.86", "1.87", "2.81 (unfinished)"], "moved_with_spin": false, "rise_in_the_cell's_pressure_from_start_to_top_GPa": 0.95}}, {"cell": 1, "solution_energy_eV": {"r²SCAN": 0.22, "PBEsol": 0.05, "RPBE": 0.22}, "barrier_eV": {"r²SCAN": 2.21, "PBEsol": 2.42, "RPBE": 2.17}, "top_over_the_element_eV": {"r²SCAN": 2.43, "PBEsol": 2.47, "RPBE": 2.39}, "end_over_start_eV": {"r²SCAN": 1.35, "PBEsol": 1.48, "RPBE": 1.31}, "log10_of_the_hop's_rate_per_s": {"100 °C": {"r²SCAN": -17.0, "PBEsol": -19.8, "RPBE": -16.4, "spread": 3.4}, "400 °C": {"r²SCAN": -3.4, "PBEsol": -5.0, "RPBE": -3.1, "spread": 1.9}}, "in_r²SCAN": {"start's_distance_from_the_void_Å": 1.0, "at_the_start": {"neighbours": {"B": {"count": 5, "shortest_Å": 2.02, "mean_Å": 2.26}, "Zr": {"count": 5, "shortest_Å": 2.52, "mean_Å": 2.81}}, "charge_e": 0.8, "volume_Å³": 3.0, "moment_μB": 0.0, "atoms_near": "B -1.03 1.57 0.72; B 0.71 1.69 1.18; B -1.71 1.18 -0.90; B -1.01 -1.88 0.94; B 1.85 0.48 1.63; Zr 1.59 -1.87 0.57; Zr -1.55 -1.13 -1.93; Zr 0.75 2.39 -1.29; Zr -0.21 -0.43 2.84; Zr -2.90 -0.28 1.18; B -0.53 -3.13 -0.21; B -1.19 1.50 -2.64; B 0.41 -2.79 -1.81; B -1.80 1.77 2.29; B 2.27 -0.89 2.58; B -3.37 0.45 -1.10"}, "host_atoms_displaced_over_1_Å_at_the_start": {"B": 1}, "rise_in_the_cell's_pressure_on_insertion_GPa": 1.03, "estimated_change_at_a_relaxed_volume_eV": {"solution_energy": -0.03, "barrier": -0.09}, "at_the_top": {"neighbours": {"B": {"count": 5, "shortest_Å": 2.01, "mean_Å": 2.14}, "Zr": {"count": 5, "shortest_Å": 2.57, "mean_Å": 2.93}}, "charge_e": 0.81, "volume_Å³": 2.8, "moment_μB": 0.0}, "moving_most_across_the_top": "B, 2.1 Å from the guest", "at_the_end": {"neighbours": {"B": {"count": 4, "shortest_Å": 2.0, "mean_Å": 2.09}, "Zr": {"count": 5, "shortest_Å": 2.46, "mean_Å": 2.83}}, "charge_e": 0.8, "volume_Å³": 2.8, "moment_μB": 0.0}, "jump_Å": 2.19, "neighbours_left_behind": 4, "other_atoms_that_moved_over_1_Å": ["B 1.8", "B 1.1"], "band": [[0.0, 0.0], [0.3, 0.64], [0.4, 1.15], [1.7, 1.43], [2.7, 1.43], [2.5, 2.41], [2.1, 1.54], [2.1, 1.44], [2.0, 1.63], [2.2, 1.84], [2.2, 1.57]], "band's_warnings": ["neb_end_point"], "other_bands'_tops_eV": ["2.59", "1.43 (to no well)", "2.70 (unfinished)", "2.74 (unfinished)", "2.88 (unfinished)"], "moved_with_spin": false, "rise_in_the_cell's_pressure_from_start_to_top_GPa": 1.21}}, {"cell": 2, "solution_energy_eV": {"r²SCAN": -0.08, "PBEsol": -0.09, "RPBE": -0.06}, "barrier_eV": {"r²SCAN": 1.74, "PBEsol": 1.84, "RPBE": 1.74}, "top_over_the_element_eV": {"r²SCAN": 1.66, "PBEsol": 1.75, "RPBE": 1.68}, "end_over_start_eV": {"r²SCAN": 0.84, "PBEsol": 0.84, "RPBE": 0.88}, "log10_of_the_hop's_rate_per_s": {"100 °C": {"r²SCAN": -10.6, "PBEsol": -11.9, "RPBE": -10.6, "spread": 1.3}, "400 °C": {"r²SCAN": 0.1, "PBEsol": -0.6, "RPBE": 0.1, "spread": 0.7}}, "in_r²SCAN": {"start's_distance_from_the_void_Å": 0.4, "at_the_start": {"neighbours": {"B": {"count": 3, "shortest_Å": 2.21, "mean_Å": 2.33}, "Zr": {"count": 6, "shortest_Å": 2.65, "mean_Å": 2.83}}, "charge_e": 0.82, "volume_Å³": 3.1, "moment_μB": 0.0}, "host_atoms_displaced_over_1_Å_at_the_start": {}, "estimated_change_at_a_relaxed_volume_eV": {"solution_energy": -0.04, "barrier": -0.04}, "at_the_top": {"neighbours": {"B": {"count": 2, "shortest_Å": 1.95, "mean_Å": 2.08}, "Zr": {"count": 5, "shortest_Å": 2.3, "mean_Å": 2.84}}, "charge_e": 0.8, "volume_Å³": 3.0, "moment_μB": 0.0, "atoms_near": "B -1.37 0.28 1.36; B 1.08 -0.68 1.79; Zr 1.63 -0.61 -1.49; Zr 0.56 1.95 1.58; Zr -2.05 -0.15 -1.61; B -0.34 -0.34 2.57; B -1.76 1.80 0.80; B 0.32 1.44 -2.38; B 1.99 -1.89 1.20; B -2.97 0.58 0.96; Zr 3.13 0.31 1.08; Zr -2.15 -1.95 1.72; B -3.01 1.67 -0.58"}, "moving_most_across_the_top": "the guest", "at_the_end": {"neighbours": {"B": {"count": 4, "shortest_Å": 2.11, "mean_Å": 2.22}, "Zr": {"count": 5, "shortest_Å": 2.43, "mean_Å": 2.67}}, "charge_e": 0.79, "volume_Å³": 2.7, "moment_μB": 0.0}, "jump_Å": 2.89, "neighbours_left_behind": 5, "other_atoms_that_moved_over_1_Å": [], "band": [[0.0, 0.0], [0.6, 0.2], [1.2, 1.07], [1.8, 1.67], [2.3, 1.37], [2.7, 0.98], [2.9, 0.72]], "other_bands'_tops_eV": ["1.67", "1.72", "2.82 (unfinished)", "3.50 (unfinished)"], "moved_with_spin": false, "rise_in_the_cell's_pressure_from_start_to_top_GPa": 0.59}}, {"cell": 2, "solution_energy_eV": {"r²SCAN": 0.89, "PBEsol": 0.77, "RPBE": 0.9}, "barrier_eV": {"r²SCAN": 1.12, "PBEsol": 1.18, "RPBE": 1.08}, "top_over_the_element_eV": {"r²SCAN": 2.02, "PBEsol": 1.94}, "end_over_start_eV": {"r²SCAN": -0.08, "PBEsol": -0.06, "RPBE": -0.05}, "log10_of_the_hop's_rate_per_s": {"100 °C": {"r²SCAN": -2.3, "PBEsol": -3.0, "RPBE": -1.7, "spread": 1.3}, "400 °C": {"r²SCAN": 4.7, "PBEsol": 4.3, "RPBE": 5.1, "spread": 0.8}}, "in_r²SCAN": {"start's_distance_from_the_void_Å": 0.3, "at_the_start": {"neighbours": {"B": {"count": 5, "shortest_Å": 2.05, "mean_Å": 2.19}, "Zr": {"count": 5, "shortest_Å": 2.49, "mean_Å": 2.7}}, "charge_e": 0.79, "volume_Å³": 2.7, "moment_μB": 0.0}, "host_atoms_displaced_over_1_Å_at_the_start": {}, "rise_in_the_cell's_pressure_on_insertion_GPa": 0.97, "estimated_change_at_a_relaxed_volume_eV": {"solution_energy": -0.02, "barrier": -0.02}, "at_the_top": {"neighbours": {"B": {"count": 5, "shortest_Å": 2.07, "mean_Å": 2.11}, "Zr": {"count": 5, "shortest_Å": 2.57, "mean_Å": 2.75}}, "charge_e": 0.79, "volume_Å³": 2.7, "moment_μB": 0.0}, "moving_most_across_the_top": "B, 2.1 Å from the guest", "at_the_end": {"neighbours": {"B": {"count": 4, "shortest_Å": 2.05, "mean_Å": 2.12}, "Zr": {"count": 5, "shortest_Å": 2.48, "mean_Å": 2.73}}, "charge_e": 0.79, "volume_Å³": 2.7, "moment_μB": 0.0}, "jump_Å": 2.31, "neighbours_left_behind": 6, "other_atoms_that_moved_over_1_Å": ["B 2.3"], "band": [[0.0, 0.0], [0.4, 0.12], [0.9, 0.37], [1.3, 0.52], [1.7, 0.56], [2.0, 0.77], [2.2], [2.2, 0.94], [2.3, 0.19], [2.3, -0.02]], "other_bands'_tops_eV": ["2.30", "1.98 (unfinished)", "2.03 (unfinished)", "2.38 (unfinished)", "2.90 (unfinished)"], "moved_with_spin": false, "rise_in_the_cell's_pressure_from_start_to_top_GPa": 0.43}}, {"cell": 3, "solution_energy_eV": {"r²SCAN": -0.02, "PBEsol": -0.15, "RPBE": 0.03}, "barrier_eV": {"r²SCAN": 1.48, "PBEsol": 1.61, "RPBE": 1.4}, "top_over_the_element_eV": {"r²SCAN": 1.46, "PBEsol": 1.45, "RPBE": 1.42}, "end_over_start_eV": {"r²SCAN": 1.28, "PBEsol": 1.59, "RPBE": 1.29}, "log10_of_the_hop's_rate_per_s": {"100 °C": {"r²SCAN": -7.1, "PBEsol": -8.8, "RPBE": -6.0, "spread": 2.8}, "400 °C": {"r²SCAN": 2.1, "PBEsol": 1.1, "RPBE": 2.7, "spread": 1.6}}, "in_r²SCAN": {"start's_distance_from_the_void_Å": 0.2, "at_the_start": {"neighbours": {"B": {"count": 6, "shortest_Å": 2.09, "mean_Å": 2.21}, "Zr": {"count": 5, "shortest_Å": 2.51, "mean_Å": 2.67}}, "charge_e": 0.8, "volume_Å³": 2.6, "moment_μB": 0.0, "atoms_near": "B -0.93 -0.81 1.69; B -0.48 0.92 1.85; B 1.90 0.94 -0.28; B 0.87 1.83 0.93; B -1.25 -0.25 -1.94; B 0.12 -2.11 1.11; Zr 1.66 -1.55 -1.05; Zr -2.53 0.52 0.01; Zr -0.12 2.20 -1.54; Zr -1.59 -2.21 -0.58; B -0.80 2.44 1.09; Zr 1.70 -0.32 2.21; B -0.50 -1.63 -2.60; B 3.31 -0.11 0.21; B -0.18 -2.08 2.81; B -2.65 -0.71 2.30; B -2.35 1.00 -2.52"}, "host_atoms_displaced_over_1_Å_at_the_start": {}, "rise_in_the_cell's_pressure_on_insertion_GPa": 0.8, "estimated_change_at_a_relaxed_volume_eV": {"solution_energy": -0.01, "barrier": -0.05}, "at_the_top": {"neighbours": {"B": {"count": 4, "shortest_Å": 2.02, "mean_Å": 2.16}, "Zr": {"count": 6, "shortest_Å": 2.41, "mean_Å": 2.9}}, "charge_e": 0.81, "volume_Å³": 2.9, "moment_μB": 0.0, "atoms_near": "B -1.92 -0.39 -0.48; B 1.40 0.75 1.46; B 2.21 0.17 0.14; B -0.99 -1.71 -1.04; Zr 1.22 -1.89 0.88; Zr -0.95 2.32 -0.16; Zr -1.11 0.29 -2.62; B 0.22 -1.93 -2.18; B 0.33 1.65 2.46; Zr 2.10 0.22 -2.17; B 2.38 1.91 -0.08; B -2.96 0.87 -1.03; Zr -2.08 -2.31 1.00; B 0.57 2.14 -2.44; Zr -2.92 0.43 1.57; B 1.33 2.89 -1.05; B 2.91 -0.27 1.65; B -1.40 -0.92 3.17"}, "moving_most_across_the_top": "the guest", "at_the_end": {"neighbours": {"B": {"count": 4, "shortest_Å": 1.99, "mean_Å": 2.1}, "Zr": {"count": 5, "shortest_Å": 2.37, "mean_Å": 2.71}}, "charge_e": 0.79, "volume_Å³": 2.7, "moment_μB": 0.0}, "jump_Å": 2.14, "neighbours_left_behind": 7, "other_atoms_that_moved_over_1_Å": [], "band": [[0.0, 0.0], [0.2, 0.32], [0.8, 1.13], [1.6, 1.48], [2.0, 1.43], [2.1, 1.39], [2.1, 1.32]], "other_bands'_tops_eV": ["1.50", "1.67 (unfinished)", "2.28 (unfinished)"], "moved_with_spin": false, "rise_in_the_cell's_pressure_from_start_to_top_GPa": 0.86}}, {"cell": 3, "solution_energy_eV": {"r²SCAN": -0.03, "PBEsol": -0.12, "RPBE": 0.03}, "barrier_eV": {"r²SCAN": 2.15, "PBEsol": 2.1, "RPBE": 2.07}, "top_over_the_element_eV": {"r²SCAN": 2.13, "PBEsol": 1.97, "RPBE": 2.1}, "end_over_start_eV": {"r²SCAN": 0.7, "PBEsol": 0.75, "RPBE": 0.67}, "log10_of_the_hop's_rate_per_s": {"100 °C": {"r²SCAN": -16.2, "PBEsol": -15.4, "RPBE": -15.0, "spread": 1.2}, "400 °C": {"r²SCAN": -3.0, "PBEsol": -2.6, "RPBE": -2.3, "spread": 0.7}}, "host_settled_by_eV": {"r²SCAN": 0.17}, "in_r²SCAN": {"start's_distance_from_the_void_Å": 1.1, "at_the_start": {"neighbours": {"B": {"count": 6, "shortest_Å": 2.08, "mean_Å": 2.19}, "Zr": {"count": 5, "shortest_Å": 2.57, "mean_Å": 2.85}}, "charge_e": 0.81, "volume_Å³": 2.8, "moment_μB": 0.0}, "host_atoms_displaced_over_1_Å_at_the_start": {}, "rise_in_the_cell's_pressure_on_insertion_GPa": 1.03, "estimated_change_at_a_relaxed_volume_eV": {"solution_energy": -0.08, "barrier": -0.02}, "at_the_top": {"neighbours": {"B": {"count": 5, "shortest_Å": 2.01, "mean_Å": 2.24}, "Zr": {"count": 4, "shortest_Å": 2.29, "mean_Å": 2.68}}, "charge_e": 0.79, "volume_Å³": 2.9, "moment_μB": 0.0, "atoms_near": "B 0.51 1.93 -0.22; B 0.24 1.48 1.38; B 1.37 -1.31 -1.28; Zr -1.64 -0.78 -1.41; B 0.24 1.17 -1.97; Zr 2.39 0.19 0.80; B 1.80 0.29 -1.81; Zr -0.27 -0.92 2.63; B -1.20 1.43 2.29; Zr 0.70 -3.01 0.30; B 0.65 2.99 -1.46; B 0.64 -2.61 -2.16; B -1.93 -2.90 0.33; B -0.99 0.81 -3.32; B -3.34 0.84 -0.94"}, "moving_most_across_the_top": "the guest", "at_the_end": {"neighbours": {"B": {"count": 5, "shortest_Å": 1.99, "mean_Å": 2.12}, "Zr": {"count": 5, "shortest_Å": 2.48, "mean_Å": 2.77}}, "charge_e": 0.8, "volume_Å³": 2.7, "moment_μB": 0.0}, "jump_Å": 3.59, "neighbours_left_behind": 10, "other_atoms_that_moved_over_1_Å": ["B 1.7", "B 1.2", "Zr 1.1"], "band": [[0.0, 0.0], [0.1, 0.48], [0.9, 1.43], [2.1, 2.2], [2.7, 2.06], [2.9, 1.98], [3.3, 1.0], [3.3, 1.04], [3.3, 1.3], [3.5, 1.13], [3.6, 0.81]], "other_bands'_tops_eV": ["2.20", "2.89 (unfinished)", "3.02 (unfinished)", "3.02 (unfinished)", "3.03 (unfinished)"], "moved_with_spin": false, "rise_in_the_cell's_pressure_from_start_to_top_GPa": 0.19}}], "run_times": ["a search for paths on the learned potential PET-MAD-S 1.6 (121 atoms): 3,224 s on 16 vCPUs (AMD EPYC).", "r²SCAN relaxations and elastic bands in our DFT code, for a guest in a void, 15 runs (121 atoms): 32 to 101 s each on one H100.", "searches for saddles and their ends with a learned potential, and not DFT, 8 runs (121 atoms): 26 to 59 s each on one shared H100.", "searches for lower electronic states, and single points in r²SCAN, PBEsol and RPBE, in our DFT code, 9 runs (120 to 121 atoms): 23 to 78 s each on one H100.", "a search for paths on the learned potential PET-MAD-S 1.6 (121 atoms): 2,332 s on 4 vCPUs (AMD EPYC).", "r²SCAN relaxation of an element's crystal in our DFT code (1 atoms): 8 s on 8 vCPUs (AMD EPYC).", "PBEsol relaxation of an element's crystal in our DFT code (1 atoms): 7 s on 8 vCPUs (AMD EPYC).", "RPBE relaxation of an element's crystal in our DFT code (1 atoms): 6 s on 8 vCPUs (AMD EPYC).", "searches for lower electronic states, and single points in r²SCAN, PBEsol and RPBE, in our DFT code (120 atoms): 20 s on one H200."]}